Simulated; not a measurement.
{"formula": "Tl3V5O14", "space_group": "P31m", "property": "large polarons", "method": {"name": "r²SCAN, by Fröhlich's model and Feynman's solution of it, from the band masses, the Born charges and the vibrations at Γ", "program": "dft", "known_error": "In our tests on six simple semiconductors and halides, the electrons' coupling lay within 20% of the value that follows from measurements in five (listed by Devreese, arXiv:cond-mat/0004497) and was half of it in CuCl (whose measured phonon we took from memory), and holes, edges of d or f bands and compounds of Pb, Bi or Po weren't tested."}, "notes": ["Spin–orbit coupling is left out. Where an edge is made of the levels of Tl, other than s levels, it can change that carrier's mass severalfold, and the other values change with the mass.", "Masses are in electron masses, at the polar phonons' energy from each band edge, and α is the Fröhlich coupling. The model leaves out short-range forces, which can trap a carrier whatever its α.", "The remaining notes are on the crystal's structure and ground state.", "In our tests on thirteen oxides of pentavalent V, the gap in r²SCAN was from 13% narrower than the measured one to 30% wider, and more often wider."], "values": {"electron_frohlich_coupling": 4.96, "electron_polaron_binding_meV": 249, "electron_polaron_mass_m_e": null, "hole_frohlich_coupling": 4.94, "hole_polaron_binding_meV": 290, "hole_polaron_mass_m_e": null, "mean_longitudinal_polar_phonon_meV": 52}, "structure": {"cell": {"a": 8.685, "c": 5.183}, "sites": [["Tl", "3c", 0.3889, 0, 0], ["V", "2b", "1/3", "2/3", 0.4713], ["V", "3c", 0.7719, 0, 0.4792], ["O", "2b", "1/3", "2/3", 0.7857], ["O", "3c", 0.1676, 0, 0.409], ["O", "3c", 0.7539, 0, 0.7856], ["O", "6d", 0.1688, 0.7072, 0.3558]], "relaxed_in": "r²SCAN", "starting_structure": "a measured one from the Crystallography Open Database"}, "ground_state": {"method": "r²SCAN", "program": "dft", "energy_above_hull_meV_per_atom": 0, "magnetic_order": "none"}, "notes_on_the_results": {"notes": ["ε∞ is 4.96 and ε₀ is 23.3, and 1/ε∞ − 1/ε₀, as a mean over directions, is 0.156. The longitudinal polar modes that screen most lie between 12 and 108 meV. One mean stands for them only roughly.", "Electrons, at A: the conductivity mass is 2.2, and α uses ⟨√m⟩² = 2.8, over 2 bands. Summed over the polar modes, α is 4.96, and with a mean phonon of 47 meV the length √(ħ/2mω) is 5.4 Å. The polaron is bound by 249 meV, and its mass is 15. With the band's anisotropy, the coupling adds to the polaron's mass, to first order, as α = 6.54 would in a round band. The bands' mixing, which is left out, would make the polaron heavier. By direction and band, the masses run from about 1.3 to 65 or more, so one mass stands for them only roughly. The polaron's mass counts as no value, since at so strong a coupling it rises steeply with any error in α, and the carrier may trap itself. Many carriers would lie further from the edge than the band was followed, so the conductivity mass and the polaron's mass are rough. At Γ the conduction bands are within 0.03 eV of this edge, which a parabola with that conductivity mass wouldn't be, so the electrons' values are rough.", "Holes, at Γ: the conductivity mass is 2.4, and α uses ⟨√m⟩² = 3.4, over 2 bands. Summed over the polar modes, α is 4.94, and with a mean phonon of 55 meV the length √(ħ/2mω) is 4.5 Å. The polaron is bound by 290 meV, and its mass is 16. With the band's anisotropy, the coupling adds to the polaron's mass, to first order, as α = 7.32 would in a round band. The bands' mixing, which is left out, would make the polaron heavier. By direction and band, the masses run from about 1.1 to 26 or more, so one mass stands for them only roughly. The polaron's mass counts as no value, since at so strong a coupling it rises steeply with any error in α, and the carrier may trap itself.", "Each band within 0.12 eV of an edge is calculated out to 0.4 Å⁻¹ from it, and interpolated smoothly between the calculated directions. The conductivity mass is from the carriers' mean squared speed in those bands, by Boltzmann's weights. Their kT is set to two fifths of the phonons' energy, so that a parabolic band's current would be carried at that energy.", "For the coupling and the range of masses, a band is taken as a parabola in each direction, which understates α and the polaron's mass where it flattens further out. Where it doesn't reach the phonons' energy, the parabola is fitted where it comes nearest to that, and is rough. In the coupling, a split-off band counts by its Boltzmann factor at 300 K, or is left out if it's over 0.04 eV away and flat in some direction. A polaron's mass is the conductivity mass times the factor that Feynman's whole solution gives for the ellipsoid that best fits its band."]}, "run_times": {"this_property": ["r²SCAN DFPT Γ-point phonons, permittivity and Born charges with their ground state (22 atoms, 54 k-points, further k-points of its own for the field's response): 93 s on 16 vCPUs (AMD EPYC).", "r²SCAN DFPT Γ-point phonons with their ground state (22 atoms, 225 k-points): 1.7 min on 16 vCPUs (AMD EPYC).", "r²SCAN single point with band energies, 2 runs (22 atoms, 45 k-points, bands at 56 k-points): 12 to 15 s each on 16 vCPUs (AMD EPYC).", "Together these used 59 vCPU-minutes."]}}